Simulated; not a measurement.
{"property": "core-level binding energies and their shifts (XPS)", "surface": "bare 4H-SiC(11-20)", "species": "SiMe3Cl (chlorotrimethylsilane), adsorbed whole. Its Cl is bonded to 1 Si of the surface.", "structure_from": "r²SCAN+rVV10 in our DFT code relaxed it, after a search with a learned potential. It's the lowest structure found in which the adsorbate stays whole, but the search also met a lower product of a reaction. In that functional it lies at -0.89 eV from the clean slab and the free adsorbate.", "series": ["Core levels after adsorption of SiMe3Cl on the bare nonpolar faces of hexagonal semiconductors, changing the compound"], "slab": "The slab was cut from the bulk crystal, with 7 atomic layers and a bare, relaxed back. The lowest 3 are held. The best arrangements from annealing with the learned potential PET-MAD-S were at most 0.01 eV lower in DFT. Here its cell has 57 Si, 59 C, 9 H and Cl in all, on 1.07 nm², which makes 0.93 of the added species per nm².", "definition": "A binding energy is the energy that takes one electron out of that atom's core shell, with the other electrons relaxed and the nuclei held, as in the main line of an X-ray photoelectron spectrum (XPS). It counts from the clean face's vacuum level, with the substrate's own lines held where they are on the clean face, as spectra are aligned in practice. A measured spectrum counts from the sample's Fermi level, and so lies several eV lower, so it's the distances between the lines here, the substrate's included, that compare with one. A shift is this line less the other, so that a positive one is a higher binding energy. Its initial-state part is the change in the depth of the shell's Kohn–Sham level without a hole, and its final-state part is the rest, which is negative where the hole is better screened. Satellites, multiplets and vibrations are left out.", "method": "Plane-wave PAW DFT in VASP 6.6.1, in r²SCAN, HSE06 and PBEsol, all on that one structure, with a cutoff of 450 eV, real-space projectors, Gaussian smearing of 0.05 eV, a shifted 2×2 mesh, and the Coulomb kernel cut off across the vacuum. The PAW files are Si_GW, C, H and Cl_GW. Each energy is the difference of two self-consistent total energies, with and without the hole (ΔSCF). The hole is spherical and has no spin, and the rest of the core is frozen. The runs have no spin. The electron leaves the slab. Our own classical correction turns the thin slab, with a hole in every cell, into a thick solid with one hole. It treats the hole as a charge in a layered dielectric (after Komsa and Pasquarello, Phys. Rev. Lett. 110, 095505, 2013), whose permittivity is the slab's own answer to a field in r²SCAN. With a hole the bands' fillings are held, with few or no empty bands, so VASP's warnings of too few bands and of their order are expected. The energy is minimised until a step gains under 3 meV, or for at most 16 steps (twice, if those still gain over 30), in PBEsol from the ground state's orbitals, and then in each other functional from the last one's. That aims at the state which grows out of the ground state, though where the hole pulls an empty level down, electrons can drift into it. HSE06 took one point of that mesh, plus r²SCAN's change from there to the whole mesh. Charges are Bader's, from critic2, and count the hole's own. They're only a rough guide to a shift, since a hole makes its atom's basin swell, and the border between two atoms of one element moves easily. So a species' gain of Bader electrons overstates what the hole draws from the slab, most of all where its atom is bonded to the surface. A bond here is a distance within about 0.4 Å of the sum of two covalent radii.", "scale": "The calculation gives only differences, so each functional is made to match one measured line of each element, which no shift depends on: Si 2p3/2 at 107.1 eV in SiH4 gas (our estimate from the 107.3 eV that Ozaki et al., 2016 give for Si 2p, which we take for the doublet's centre); Cl 2p3/2 at 207.39 eV in HCl gas (as given by Beach, 1985); C 1s at 290.84 eV in CH4 gas (as given by Wang and Chong, 2025).", "known_errors": "Our lab check was on bare and ended faces of Si, Ge, diamond and SiC, small organic molecules on Si and Ge, and bare III–V faces. r²SCAN missed 31 measured shifts between two lines of one element in one sample by 0.12 eV on average, or 25% of their mean size (HSE06 by 0.12 eV and PBEsol by 0.14 eV), and by 0.6 at most, and had the right sign in 24 of the 25 of 0.2 eV or more. It missed 6 distances between lines of unlike elements by 0.17 eV on average, or 0.06% (HSE06 by 0.16 eV and PBEsol by 0.24 eV), and by 0.3 at most. In a change of those from one species or surface to another it missed by 0.23 eV, or 25% of the changes' mean size. That met our own marks. It had no case like this one, with such a species on this sort of substrate, so these values' errors may be larger. On the molecules by which we chose the PAW files, r²SCAN's shifts differed on average from those of all-electron PySCF, whose whole core relaxes, by 0.18 eV for Si (7%; 6 molecules; 0.11 eV in the final-state part alone), 0.09 eV for Cl (3%; 7 molecules; 0.03 eV in the final-state part alone) and 0.05 eV for C (1%; 10 molecules; 0.03 eV in the final-state part alone). In tests on a few insulators and semiconductors, a line moved by 0.03 eV on average and 0.16 at most with the holes twice as far apart, at the same coverage (21 holes, in PBEsol); by 0.03 eV on average and 0.10 at most with a thicker slab (9 holes, in PBEsol); by 0.01 eV on average and 0.08 at most with a finer k-mesh (15 holes, in PBEsol); by 0.03 eV on average and 0.13 at most with a cutoff of 600 eV and exact projectors (9 holes, in r²SCAN). Between our thin slabs of one compound, the distance of the substrate's own lines from each other varies by up to about 0.4 eV (0.7 in SrTiO₃). No shift of a surface species from a free molecule was checked against measurements, and such a one also has the error of the face's vacuum level. The lines are for this coverage, and include the field of the species in the other cells. In three PBEsol tests outside metals, a quarter of the coverage moved a line by 0.14 to 0.37 eV, or 14 to 27% of the species' change to the vacuum level. A line also depends on its structure: bonds 0.02 Å shorter moved one molecule's Hf 4f by 0.22 eV.", "substrate": {"about": "Its own lines are of a hole on one atom near the clean slab's middle, which is only 5 Å under its outermost atoms, moved by their initial-state shifts to the mean of that element's atoms there.", "binding_energy_eV": {"Si 2p3/2": {"r²SCAN": 105.53, "HSE06": 105.56, "PBEsol": 105.57}, "C 1s": {"r²SCAN": 287.81, "HSE06": 287.9, "PBEsol": 288.1}}, "standard_deviation_of_those_atoms'_levels_in_r²SCAN_eV": {"Si": 0.1, "C": 0.08}, "electronic_permittivity_in_the_slab's_middle_in_r²SCAN": 7.4, "change_of_the_vacuum_level_from_the_clean_face's_in_r²SCAN_eV": -1.41}, "lines": [{"line": "Si 2p3/2", "atom": "Si1", "which_is": "Si in SiMe3Cl, bonded to 3 C and Cl", "atoms_like_it_with_itself": 1, "bond_lengths_ang": {"C": [1.85, 1.85, 1.86], "Cl": [2.18]}, "height_over_the_clean_face's_outermost_heavy_atom_ang": 3.4, "doubt": "Its energy was slow to settle, probably as electrons drifted into a level that the hole pulls down. So every functional's value may include some or all of that transfer, and a measured line may be split, or lie higher. ", "binding_energy_eV": {"r²SCAN": 107.16, "HSE06": 107.23, "PBEsol": 107.04}, "shifts": [{"from": "the substrate's own line", "eV": {"r²SCAN": 1.62, "HSE06": 1.66, "PBEsol": 1.47}, "initial-state_part_in_r²SCAN_eV": 0.7, "final-state_part_in_r²SCAN_eV": 0.92}, {"from": "free SiMe3Cl's Si bonded to 3 C and Cl", "eV": {"r²SCAN": 0.24, "HSE06": 0.28, "PBEsol": 0.15}, "initial-state_part_in_r²SCAN_eV": 1.63, "final-state_part_in_r²SCAN_eV": -1.39}], "in_r²SCAN": {"bader_charge_without_and_with_the_hole_e": [2.77, 1.78], "species'_gain_of_bader_electrons_with_the_hole": 0.2, "correction_for_the_hole's_images_already_included_eV": 3.64}}, {"line": "Cl 2p3/2", "atom": "Cl2", "which_is": "Cl in SiMe3Cl, bonded to Si, and to Si of the surface", "atoms_like_it_with_itself": 1, "bond_lengths_ang": {"Si": [2.18], "surface Si": [2.36]}, "height_over_the_clean_face's_outermost_heavy_atom_ang": 1.9, "binding_energy_eV": {"r²SCAN": 205.81, "HSE06": 205.77, "PBEsol": 205.72}, "shifts": [{"from": "free SiMe3Cl's Cl bonded to Si", "eV": {"r²SCAN": 0.49, "HSE06": 0.47, "PBEsol": 0.4}, "initial-state_part_in_r²SCAN_eV": 2.45, "final-state_part_in_r²SCAN_eV": -1.96}], "in_r²SCAN": {"bader_charge_without_and_with_the_hole_e": [-0.78, -0.08], "species'_gain_of_bader_electrons_with_the_hole": 0.17, "correction_for_the_hole's_images_already_included_eV": 3.4}}, {"line": "C 1s", "atom": "C3", "which_is": "C in SiMe3Cl, bonded to 3 H and Si", "atoms_like_it_with_itself": 3, "bond_lengths_ang": {"H": [1.09, 1.09, 1.09], "Si": [1.85]}, "height_over_the_clean_face's_outermost_heavy_atom_ang": 3.5, "binding_energy_eV": {"r²SCAN": 290.19, "HSE06": 290.21, "PBEsol": 290.16}, "shifts": [{"from": "the substrate's own line", "eV": {"r²SCAN": 2.38, "HSE06": 2.31, "PBEsol": 2.06}, "initial-state_part_in_r²SCAN_eV": 0.63, "final-state_part_in_r²SCAN_eV": 1.75}, {"from": "free SiMe3Cl's C bonded to 3 H and Si", "eV": {"r²SCAN": 0.04, "HSE06": 0.04, "PBEsol": -0.03}, "initial-state_part_in_r²SCAN_eV": 1.29, "final-state_part_in_r²SCAN_eV": -1.25}], "in_r²SCAN": {"bader_charge_without_and_with_the_hole_e": [-0.71, -1.42], "species'_gain_of_bader_electrons_with_the_hole": 0.11, "range_of_the_like_atoms'_initial-state_shifts_from_this_one_eV": [-0.11, 0.19], "correction_for_the_hole's_images_already_included_eV": 3.7}}, {"line": "Si 2p3/2", "atom": "Si4", "which_is": "surface Si bonded to 3 C, and to Cl of the species", "atoms_like_it_with_itself": 1, "bond_lengths_ang": {"C": [1.79, 1.79, 1.88], "species Cl": [2.36]}, "height_over_the_clean_face's_outermost_heavy_atom_ang": -0.1, "binding_energy_eV": {"r²SCAN": 105.88, "HSE06": 105.97, "PBEsol": 105.86}, "shifts": [{"from": "the substrate's own line", "eV": {"r²SCAN": 0.35, "HSE06": 0.41, "PBEsol": 0.3}, "initial-state_part_in_r²SCAN_eV": 0.26, "final-state_part_in_r²SCAN_eV": 0.09}], "in_r²SCAN": {"bader_charge_without_and_with_the_hole_e": [2.72, 1.87], "correction_for_the_hole's_images_already_included_eV": 3.02}}], "agreement_of_the_functionals": {"shifts_whose_sign_they_agree_on": 5, "shifts_whose_sign_they_disagree_on": 0, "other_shifts_within_0.1_eV_of_zero_in_one_or_more": 1, "their_mean_span": "0.15 eV, or 18% of the shifts' mean size"}, "clean_face's_top_atoms'_binding_energies_in_r²SCAN_eV": ["C bonded to 3 Si, 0.0 Å deep: 287.25", "Si bonded to 3 C, 0.3 Å deep: 105.29", "Si bonded to 4 C, 1.5 Å deep: 105.42", "C bonded to 4 Si, 1.5 Å deep: 287.97"], "structure": {"about": "In Å, with z along the outward normal. The atoms with lines are numbered, and the rest of the species and the slab's nearest atoms follow.", "cell_ang": [[10.652, 0.0, 0.0], [0.0, 10.068, 0.0], [0.0, 0.0, 26.0]], "atoms": ["Si1 0.00 0.00 0.00", "Cl2 0.83 1.35 -1.49", "C3 1.10 -1.49 0.06", "Si4 -0.14 0.69 -3.54", "C -1.76 -0.36 -0.43", "H -2.24 -0.85 0.42", "H -2.31 0.55 -0.67", "H -1.80 -1.03 -1.29", "C 0.17 1.06 1.52", "H -0.17 0.51 2.39", "H 1.21 1.34 1.69", "H -0.42 1.97 1.43", "H 2.15 -1.21 0.08", "H 0.88 -2.06 0.96", "H 0.93 -2.14 -0.80", "C -0.02 -1.09 -3.43", "C -1.76 1.46 -3.52", "C 0.88 1.41 -4.95", "Si -0.89 -1.73 -4.93", "Si -2.67 0.80 -4.96", "Si -1.61 3.19 -3.71", "Si -0.02 0.77 -6.52", "Si 1.56 -1.84 -3.72", "Si 2.63 0.79 -4.96", "Si 0.87 3.29 -4.92", "C 1.73 -3.57 -3.52", "Si -3.75 -1.83 -3.72", "C -0.03 3.96 -3.44", "C -2.65 -1.09 -4.99", "C 3.58 1.47 -3.53", "C -0.02 -1.12 -6.53", "C -1.80 1.40 -6.54"]}, "run_times": ["the ground state of a slab in VASP, in PBEsol and then r²SCAN, with its answer to a field (126 atoms): 604 s on 16 vCPUs (AMD EPYC).", "the ground state of a slab in VASP, in PBEsol and then r²SCAN and then HSE06 (126 atoms): 973 s on 16 vCPUs (Intel Xeon).", "a core hole of a slab in VASP, in PBEsol and then r²SCAN, 4 runs (126 atoms): 300 to 404 s each on 16 vCPUs (AMD EPYC, Intel Xeon).", "a core hole of a slab in VASP, in PBEsol and then r²SCAN and then HSE06, 4 runs (126 atoms): 747 to 1,146 s each on 16 vCPUs (AMD EPYC, Intel Xeon)."]}